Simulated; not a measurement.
{"formula": "Ba4N2ClF", "space_group": "R-3m", "property": "band gap", "method": {"name": "HSE06, without phonons or spin–orbit coupling, but for the values that name the coupling", "program": "dft", "known_error": "In our tests on 150 semiconductors to which it gave 1 to 4 eV, HSE06 missed the measured gap by 0.3 eV on average, and was up to about 1 eV too narrow in ionic ones."}, "notes": ["Coordinates of k are in the reciprocal axes of the conventional cell."], "structure": {"cell": {"a": 4.025, "c": 42.43}, "sites": [["Ba", "6c", 0, 0, 0.1253], ["Ba", "6c", 0, 0, 0.3886], ["N", "6c", 0, 0, 0.2431], ["Cl", "3a", 0, 0, 0], ["F", "3b", 0, 0, 0.5]], "relaxed_in": "r²SCAN+rVV10", "starting_structure": "a calculated one, made by putting other elements into a structure from the Materials Project or the Crystallography Open Database and relaxing it with the learned potential PET-OMat"}, "values": {"band_gap_eV": 1.87, "gap_type": "direct", "valence_top_at": "zone-boundary point k = (0, 0.5, 1)", "conduction_bottom_at": "zone-boundary point k = (0, 0.5, 1)", "least_direct_gap_eV": 1.87, "band_gap_with_spin_orbit_eV": 1.86}, "ground_state": {"method": "r²SCAN+rVV10", "program": "dft", "energy_above_hull_meV_per_atom": 2, "band_gap_eV": 1.14, "magnetic_order": "none"}, "notes_on_the_results": {"notes": ["The gap with spin–orbit coupling is HSE06's, less the 0.01 eV that the coupling takes from the gap in r²SCAN on this structure."]}, "run_times": {"this_property": ["HSE06 single point with band energies (8 atoms, 100 k-points, bands at 1 k-point): 14 s on 16 vCPUs (AMD EPYC).", "r²SCAN single point, 2 runs (8 atoms): 8 s (64 k-points) and 11 s (200 k-points) on 4 vCPUs (AMD EPYC).", "r²SCAN single point with band energies, 3 runs (8 atoms, 64 k-points): from 11 s (bands at 19 k-points) to 13 s (bands at 51 k-points) on 4 vCPUs (AMD EPYC), summing to 36 s.", "r²SCAN+SOC single point with band energies (8 atoms, 64 k-points, with a search for the band edges over many further k-points): 9 s on 16 vCPUs (AMD EPYC).", "Together these used 9.8 vCPU-minutes.", "Of these, the runs added for a study of the band edges with spin–orbit coupling (methods run: r²SCAN, r²SCAN+SOC) used 6.1 vCPU-minutes.", "A calculation may also rest on runs that weren't added for it."]}}